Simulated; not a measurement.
{"formula": "BaNiSi3", "space_group": "Cmcm", "property": "orbital make-up of the electronic states", "method": {"name": "r²SCAN, with Löwdin's projections of the states", "program": "our DFT code", "known_error": "In our tests on 61 crystals, our DFT code and VASP agreed within 0.05 eV on a centre and 1 point on a share nine times in ten, but another choice of orbitals often changes a share by 10 to 60% of itself, and typically moves a centre by 0.1 eV, or by 0.3 for an early metal's d and 0.7 for a metal's p."}, "notes": ["Our DFT code projects the states on free atoms' orbitals, made orthogonal by Löwdin's method, and our own script averages over energy, so counts and shares are approximate.", "A shell's centre is the mean energy of the middle 80% of its filled states, over all its element's atoms, and its marks are the means around their 10% and 90% points. Its count includes its share of the bonds, so a formally empty shell has one too.", "Energies are from the Fermi level, and states are counted down to −12 eV, or −17 for Ba 5p and Si 3p. A shell may have gaps between its marks, so its centre is a mean and needn't be a level. Weight in a distant band can pull a mark far out, and the centre too.", "Densities of states are of both spins, and are converged to about 5%, except beside narrow peaks and in dips. Those at the Fermi level are averaged over about 0.1 eV, so beside a steep edge they take in its tail.", "The rest of the states lies in shells that aren't named, such as most elements' outer s, or in no orbital, as between the atoms. Most metals' empty p shells aren't projected on, so their neighbours' counts and shares take in part of that weight.", "The empty d shell of Ba is projected on for the shares, and not for the counts.", "The d shell of Ba is wide enough to take in part of the neighbours' states, so its weight at the Fermi level can be too high.", "These states are calculated without spin–orbit coupling, which would split Ba 5p."], "values": {"filled_shells": {"Ba 5p": {"electrons_per_atom": 5.9, "centre_eV": -13.06, "lower_mark_eV": -13.5, "upper_mark_eV": -10.2}, "Ni 3d": {"electrons_per_atom": 8.9, "centre_eV": -2.32, "lower_mark_eV": -3.6, "upper_mark_eV": -1.2}, "Si 3p": {"electrons_per_atom": 3.0, "centre_eV": -3.5, "lower_mark_eV": -9.1, "upper_mark_eV": -0.8}}, "states_at_the_fermi_level_per_eV_per_atom": 0.37, "mean_states_per_eV_per_atom_in_ranges_from_the_fermi_level": {"−1.5 to 0 eV": 0.5, "−0.3 to 0 eV": 0.3, "0 to 0.3 eV": 0.33, "0 to 1.5 eV": 0.29}, "shares_at_the_fermi_level_percent": {"Si 3p": 50, "Ni 3d": 25, "Ba 5d": 11, "the rest": 14}, "states_at_the_fermi_level_per_eV_per_atom_of_its_element": {"Ba 5d": 0.2, "Ni 3d": 0.46, "Si 3p": 0.31}}, "structure": {"cell": {"a": 6.09, "b": 10.008, "c": 6.106}, "sites": [["Ba", "4c", 0, 0.2373, 0.25], ["Ni", "4c", 0, 0.6151, 0.25], ["Si", "4c", 0, 0.8736, 0.25], ["Si", "8e", 0.2827, 0, 0]], "relaxed_in": "r²SCAN", "starting_structure": "a calculated one from the Alexandria database"}, "ground_state": {"method": "r²SCAN", "program": "our DFT code", "energy_above_hull_meV_per_atom": 92, "magnetic_order": "none"}, "notes_on_the_results": {"notes": ["Within 1.5 eV of the Fermi level the density of states, per eV and atom and averaged over about 0.1 eV, is highest (0.74) at the lower end of that range. Within 1.5 eV of the Fermi level it is lowest (0.18) at +0.75 eV."]}, "run_times": {"this_property": ["Our DFT code, r²SCAN single point with density of states, 2 runs (10 atoms, 294 k-points, 1,859-point k-mesh for the density of states): 18 to 24 s each on 16 vCPUs (AMD EPYC).", "Of these, the runs added for the analysis of the shells (methods run: r²SCAN) used 4.8 vCPU-minutes.", "Of these, the runs added for the analysis of the Fermi level (methods run: r²SCAN) used 6.4 vCPU-minutes.", "A calculation may also rest on runs that weren't added for it."]}}